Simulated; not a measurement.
{"formula": "Na3Cr3TaS8", "space_group": "C2/m", "property": "magnetic ground state among collinear orders", "method": {"name": "r²SCAN", "program": "dft", "known_error": "On metals of V to Ni other than oxides and halides in our tests, it told rightly whether a magnet has a net moment or is an antiferromagnet in 82 of 96, made strong magnets' net moments 14% too large on average, and gave moments to 13 of 22 that have no magnetic order. Its competing phases and elements may have used any of our builds. Put on one zero, their energies agreed within 0.13 meV per atom in nine of ten, but about one magnetic run in fifty ended in another state."}, "notes": ["The moments are spins alone, and a site's is that within a sphere whose radius is about 0.4 of its atom's shortest bond.", "A label such as Cr2 counts that element's sites, in the structure's order.", "The values with spin–orbit coupling rest on a further run, with no atom moved and the spins started along c. All the others leave it out.", "The polarisation is averaged over about 0.1 eV.", "Without a U, r²SCAN can turn an insulating sulfide or selenide with moments into a metal, as r²SCAN did GaV₄S₈ in our tests, though most such metals had no gap in HSE06 either.", "r²SCAN can give a metal moments that are too large, or that the real one lacks, and can choose the wrong order."], "caution": "Some of these results are doubtful; see the notes after them.", "values": {"magnetic_order": "ferrimagnetic", "kind_of_order_is_decided_in_this_method": true, "net_moment_μB_per_formula_unit": 1.0, "magnetisation_T": 0.041, "site_moments_μB": {"Cr2": -2.68, "Cr1": 2.73, "Cr4": 2.8, "Cr3": -2.48, "Ta1": 0.36, "Ta2": 0.35, "S6": 0.05, "S3": -0.07, "S10": -0.05, "S5": -0.04, "S2": -0.03}, "spin_polarisation_at_fermi_level_percent": 99, "whole_band_gap_of_the_insulating_spin_eV": 1.48, "with_spin_orbit": {"sizes_of_spin_moments_μB": {"Cr": {"from": 2.5, "to": 2.8}, "Ta": 0.34}, "net_spin_moment_μB_per_formula_unit": 0.98}, "without_it_on_the_same_k_points": {"sizes_of_spin_moments_μB": {"Cr": {"from": 2.49, "to": 2.8}, "Ta": 0.35}, "net_spin_moment_μB_per_formula_unit": 1.0}, "list_of_orders": [{"order": "parallel spins on Cr with Ta opposed", "energy_meV_per_magnetic_atom": 0}, {"order": "spins opposed in none of the Cr–Cr pairs at 3.51 Å and all at 6.94 Å", "energy_meV_per_magnetic_atom": 0.6}, {"order": "spins opposed in 2/3 of the Cr–Cr pairs at 3.51 Å and 2/3 at 6.94 Å", "energy_meV_per_magnetic_atom": 23}, {"order": "spins opposed in 2/3 of the Cr–Cr pairs at 3.51 Å and 1/3 at 6.94 Å", "energy_meV_per_magnetic_atom": 23}, {"order": "the ground state's order (spins opposed in 1/3 of the Cr–Cr pairs at 3.51 Å and 1/6 at 6.94 Å)", "energy_meV_per_magnetic_atom": 30}]}, "structure": {"cell": {"a": 26.849, "b": 7.04, "c": 12.128, "beta": 98.44}, "sites": [["Na", "2a", 0, 0, 0], ["Na", "2d", 0, 0.5, 0.5], ["Na", "4e", 0.25, 0.25, 0], ["Na", "4f", 0.25, 0.25, 0.5], ["Na", "4i", 0.2479, 0, 0.7512], ["Na", "8j", 0.0009, 0.2449, 0.745], ["Cr", "4i", 0.1249, 0, 0.3733], ["Cr", "4i", 0.3747, 0, 0.1271], ["Cr", "8j", 0.1246, 0.2499, 0.1254], ["Cr", "8j", 0.1254, 0.2509, 0.6256], ["Ta", "4i", 0.1245, 0, 0.8946], ["Ta", "4i", 0.3741, 0, 0.6451], ["S", "4i", 0.0742, 0, 0.1912], ["S", "4i", 0.0764, 0, 0.6947], ["S", "4i", 0.1746, 0, 0.5567], ["S", "4i", 0.1788, 0, 0.0714], ["S", "4i", 0.3256, 0, 0.445], ["S", "4i", 0.326, 0, 0.9425], ["S", "4i", 0.4255, 0, 0.3091], ["S", "4i", 0.4296, 0, 0.8202], ["S", "8j", 0.0725, 0.2586, 0.9448], ["S", "8j", 0.0757, 0.2492, 0.4405], ["S", "8j", 0.1755, 0.2505, 0.8104], ["S", "8j", 0.1782, 0.2433, 0.304]], "relaxed_in": "r²SCAN", "starting_structure": "a calculated one from the Alexandria database"}, "ground_state": {"method": "r²SCAN", "program": "dft", "energy_above_hull_meV_per_atom": 41}, "notes_on_the_results": {"notes": ["By their coarse meshes of k-points, the list's energies can be several meV off.", "The crystal's relaxation began in space group R-3m with 15 atoms in the primitive cell, and didn't keep that symmetry.", "Spins are opposed in all of the Cr2–Cr4 pairs at 3.47 Å and in all of the Cr1–Cr3 pairs at 3.48 Å.", "This is the lowest state found from ten collinear starts. The list's distances and energies, per Cr, are from rougher runs with fewer k-points, on the structure relaxed from parallel spins. With the two compared states relaxed and with the full k-points, this state lies 5.9 meV per Cr below the state whose large Cr spins are parallel. The list leaves out further states, from +29 up.", "This order ends lower than in the list, after a relaxation that shifts atoms by up to 0.25 Å.", "The ground state's Fermi level lies about 0.4 eV above a gap of about 0.9 eV, with 4 electrons between them for every 60 atoms. It is a half-metal, with its gap in the minority spin."]}}